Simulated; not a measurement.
{"formula": "K3Bi3US8", "space_group": "R-3m", "property": "Bader charges", "method": {"name": "r²SCAN+rVV10, with Bader's analysis of the density", "program": "our DFT code", "known_error": "In our tests on over 100 crystals, our DFT code's and VASP's mean charges of an element differed by 0.01 e in the median, and by about 0.3 e at most, in perchlorates, where our DFT code's match a calculation with all the electrons."}, "notes": ["A Bader charge is not an oxidation state: in a salt it's usually smaller, and in an alloy it also counts how the atoms share the space.", "Our own script averages the atoms' charges, and gives any maximum of the density on a bond between two like atoms of a non-metal or metalloid to those atoms.", "The values leave out spin–orbit coupling.", "The remaining notes are on the crystal's structure and ground state.", "A partly filled 5f shell has several states in r²SCAN, and a calculation can end in one that is up to 0.1 eV per atom above the lowest, with another gap and another ranking of the magnetic orders.", "The ground state's moments on uranium are the spins alone, without the orbital moments that spin–orbit coupling brings. The real moments on uranium, and their order, may be quite different, or they may vanish.", "r²SCAN puts the filled 5f levels of uranium too high and the empty ones too low, so the real gap may be much wider than r²SCAN's.", "The ground state's band edges weren't searched for again with spin–orbit coupling, so its gap with that may be too wide. The ground state's two gaps alone don't show whether spin–orbit coupling has inverted the bands.", "With spin–orbit coupling a gap in r²SCAN+rVV10 is usually too narrow, unless the bands are inverted, so it needn't be nearer the real one than the gap without.", "r²SCAN+rVV10 can choose the wrong magnetic order, or give one to a crystal that really has none."], "caution": "The crystal's structure or ground state is in some doubt; see the notes after the results.", "values": {"mean_charges_e": {"K": 0.82, "Bi": 1.39, "U": 2.1, "S": -1.09}, "mean_basin_volumes_Å3": {"K": 21.6, "Bi": 22.1, "U": 19.7, "S": 33.0}}, "structure": {"cell": {"a": 8.152, "c": 22.241}, "sites": [["K", "9d", 0.5, 0, 0.5], ["Bi", "9e", 0.5, 0, 0], ["U", "3a", 0, 0, 0], ["S", "6c", 0, 0, 0.2623], ["S", "18h", 0.1608, 0.8392, 0.0678]], "relaxed_in": "r²SCAN+rVV10", "starting_structure": "a calculated one from the Alexandria database"}, "ground_state": {"method": "r²SCAN+rVV10", "program": "our DFT code", "energy_above_hull_meV_per_atom": 9, "magnetic_order": "antiferromagnetic"}, "notes_on_the_results": {"notes": ["The basins leave out 3% of the cell, where the density is under 0.001 electrons per bohr³.", "The remaining notes are on the crystal's structure and ground state.", "In its magnetic order, a distortion strains the crystal by up to 0.2%, which is averaged out in the structure that is given."]}, "run_times": {"this_property": ["Our DFT code, r²SCAN+rVV10 single point with Bader charges (30 atoms, 60 k-points, spin-polarised): 1.9 min on 16 vCPUs (AMD EPYC)."]}}